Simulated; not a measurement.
{"formula": "Cu2ZnGeS4", "space_group": "I-4", "property": "the gap's shift by zero-point motion and by warming, and its slope", "method": {"name": "the gap with temperature, starting from the crystal as relaxed in r²SCAN", "program": "VASP 6.6.1; our DFT code; the learned potential PET-OMAD; the learned potential PET-MAD", "settings": {"functional": "r2SCAN"}, "run_in": "r²SCAN", "by_quantity": ["band gap: r²SCAN's gap plus its shift to 300 K, by r²SCAN's harmonic phonons, and in part a learned potential's expansion of a structure that it relaxed and DFT didn't", "slope of the gap with temperature, zero-point shift of the gap: r²SCAN's harmonic phonons, and in part a learned potential's expansion of a structure that it relaxed and DFT didn't"], "in_general": "Second-order perturbation theory (Allen, Heine and Cardona, non-adiabatic) shifts the ground state's band edges by PBEsol's or r²SCAN's harmonic phonons, corrected for long polar waves. Thermal expansion comes from a learned potential, which relaxes the crystal itself, and its effect from the ground state's method. Anharmonicity, spin–orbit coupling and excitons are omitted. PBE's zero-point shifts mostly lie within 25% of measured ones (Miglio and others, 2020), and slopes are usually too gentle. A run that names no functional takes r²SCAN where the tool allows that for the crystal, and otherwise PBEsol. In our tests on 15 crystals, r²SCAN's zero-point shifts were 40% over measured ones at the median. PBEsol's shifts are ABINIT's or Quantum ESPRESSO 7.5's, with our own pseudopotentials. r²SCAN's are VASP's, from displaced supercells. Our scripts join the sums and work out α, the expansion, supercells' force constants and, outside ABINIT, the longest waves."}, "caution": "Some of these results are doubtful; see the notes after them.", "structure": {"cell": {"a": 5.308, "c": 10.526}, "sites": [["Cu", "2a", 0, 0, 0], ["Cu", "2c", 0, 0.5, 0.25], ["Zn", "2b", 0, 0, 0.5], ["Ge", "2d", 0, 0.5, 0.75], ["S", "8g", 0.2423, 0.2501, 0.8729]], "relaxed_in": "r²SCAN", "starting_structure": "a calculated one from the Materials Cloud three-dimensional crystals database, as copied in the data set Massive Atomic Diversity"}, "values": {"zero-point_shift_of_the_gap_with_r²SCAN's_phonons_in_meV": -97, "shift_of_the_gap_at_300_K_from_the_static_crystal's_with_r²SCAN's_phonons_in_meV": -155, "change_of_the_gap_with_temperature_near_300_K_with_r²SCAN's_phonons_in_meV/K": -0.35, "change_of_the_gap_with_temperature_near_300_K_at_a_fixed_lattice_with_r²SCAN's_phonons_in_meV/K": -0.229, "zero-point_shift_of_the_gap_at_a_fixed_lattice_with_r²SCAN's_phonons_in_meV": -67, "shift_of_the_gap_at_300_K_at_a_fixed_lattice_with_r²SCAN's_phonons_in_meV": -105, "band_gap_at_300_K_with_r²SCAN's_phonons_in_eV": 0.86, "Fröhlich_coupling_α_of_the_more_strongly_coupled_carrier_with_r²SCAN's_phonons": 0.4}, "notes_on_the_results": {"notes": ["The gap with temperature, by the non-adiabatic theory of Allen, Heine and Cardona in VASP, with r²SCAN's electrons and harmonic phonons in the ground state's own cell. Between the ground state's band edges this calculation has a gap of 1.02 eV.", "At a fixed lattice, zero-point motion moves the valence edge (at Γ) by +16 meV and the conduction edge (at Γ) by −51, and so the gap by −67. At 300 K these are +8, −98 and −105 meV.", "For comparison, the long-range field of polar phonons alone would bind a hole by 17 meV (α = 0.43, with ⟨√m⟩² = 0.78 electron masses), and an electron by 8 meV (α = 0.21, with ⟨√m⟩² = 0.19 electron masses). That is Fröhlich's αħω, with ε∞ = 8.2, ε₀ = 10.4 and a mean polar phonon of 39 meV. The Born charges and ε∞ are by perturbation theory in our DFT code, with r²SCAN.", "The phonons' mean energy is 26 meV. The atoms' root mean square displacements along one axis at 0 and 300 K are, in pm: S 4.9 and 8.8; Cu 5.2 and 11.7; Zn 4.7 and 10.2; Ge 4.0 and 8.2.", "The thermal expansion is by the quasi-harmonic approximation to first order, in the learned potential PET-OMAD, on a structure that the potential relaxed and DFT didn't. Put on the ground state's own cell, it changes the volume by +0.65% at 0 K and +1.10% at 300 K, by which temperature it has changed a by +0.23% and c by +0.63%. In r²SCAN that moves the gap by −30 and −50 meV, with a slope of −0.121 meV/K near 300 K. A second learned potential, PET-MAD, gives its own expansion, likewise of a structure that it relaxed, by which the gap in r²SCAN moves by −30 and −54 meV, with a slope of −0.136 meV/K. Such potentials' expansions are typically 10 to 20% off measurement, and they often err on which axis expands more.", "In all, the gap lies −97 meV from the static crystal's at 0 K, and −155 meV at 300 K. Near 300 K it changes by −0.350 meV/K: −0.229 by vibrations and −0.121 by expansion. With r²SCAN's static gap of 1.02 eV, that leaves 0.86 eV at 300 K.", "The phonons were calculated in one supercell, of 64 atoms and with one wave vector for its electrons, and interpolated to a mesh of 16×16×16, with a correction for longer polar waves. Halving that mesh moves the shifts at 0 and 300 K by 6 and 2 meV, and the slope by 0.02 meV/K. The interpolation has the atoms' dipoles but not their quadrupoles, which overstates the piezoelectric coupling to sound, and can steepen the gap's fall by a few hundredths of a meV/K."], "on_the_method": {"caveats": ["A second learned potential, PET-MAD, gives its own expansion, likewise of a structure that it relaxed, by which the gap in r²SCAN moves by −30 and −54 meV, with a slope of −0.136 meV/K. Such potentials' expansions are typically 10 to 20% off measurement, and they often err on which axis expands more."]}}, "run_times": {"this_calculation": ["Our DFT code, r²SCAN single point, 8 runs (8 atoms): from 9 s (144 k-points) to 13 s (245 k-points) on 4 vCPUs, summing to 94 s.", "Our DFT code, r²SCAN DFPT permittivity and Born charges with their ground state (8 atoms, 144 k-points, 9×9×9 k-mesh for the density and further k-points of its own for the field's response): 36 s on 16 vCPUs (AMD EPYC).", "The learned potential PET-OMAD, relaxation, and quasi-harmonic phonons in supercells (8-atom unit cell): 93 s on 4 vCPUs (AMD EPYC).", "Our DFT code, r²SCAN single point with band energies, 10 runs (8 atoms): from 5 s (75 k-points, bands at 5 k-points) to 13 s (128 k-points, bands at 24 k-points) on 4 vCPUs, summing to 84 s.", "The learned potential PET-MAD, relaxation, and quasi-harmonic phonons in supercells (8-atom unit cell): 2.5 min on 4 vCPUs (AMD EPYC)."]}}